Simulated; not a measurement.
{"formula": "LaP5", "space_group": "P2_1/m", "property": "refractive index and optical absorption", "method": {"name": "r²SCAN by independent particles, moved to HSE06's gap, without excitons, local fields, phonons or spin–orbit coupling", "program": "dft", "known_error": "In our tests on 54 crystals with direct gaps over 1.2 eV, it missed the refractive index measured below the gap by 3% on average, while Abbe numbers were about a quarter too high, and absorption near the edge was often only half the measured."}, "caution": "Some of these results are doubtful; see the notes after them.", "values": {"refractive_index_at_long_wavelengths": 3.37, "electronic_permittivity": 11.3, "refractive_index_at_589_nm": 3.85, "refractive_index_at_589_nm_by_polarisation": {"nearly perpendicular to the ab plane": 3.79, "along b": 3.83, "at 4° from a": 3.91}, "birefringence_at_long_wavelengths": 0.155, "birefringence_at_589_nm": 0.12, "abbe_number": null, "onset_of_direct_absorption_at_1_per_μm_eV": 0.91, "onset_above_band_gap_eV": 0.31, "onset_of_direct_absorption_at_10_per_μm_eV": 2.03, "direct_absorption_at_589_nm_per_μm": 11, "efficiency_of_an_ideal_solar_cell_0.5_μm_thick_by_direct_absorption_percent": 14.3}, "structure": {"cell": {"a": 5.574, "b": 9.707, "c": 10.031, "beta": 104.21}, "sites": [["La", "2e", 0.1195, 0.25, 0.4739], ["La", "2e", 0.1462, 0.25, 0.9949], ["P", "2e", 0.5634, 0.25, 0.3442], ["P", "2e", 0.5879, 0.25, 0.8555], ["P", "4f", 0.0854, 0.5338, 0.8423], ["P", "4f", 0.1284, 0.5406, 0.3606], ["P", "4f", 0.4444, 0.5848, 0.8089], ["P", "4f", 0.4713, 0.5932, 0.3093]], "relaxed_in": "r²SCAN", "starting_structure": "a calculated one from the Materials Project"}, "ground_state": {"method": "r²SCAN", "program": "dft", "energy_above_hull_meV_per_atom": 0, "magnetic_order": "none"}, "notes_on_the_results": {"notes": ["Every transition is moved up by 0.37 eV, which makes the least direct gap 0.68 eV, as in HSE06. The band gap in HSE06 is 0.60 eV, and without phonons nothing is absorbed between the two.", "The transition across r²SCAN's least direct gap, at Γ, is forbidden or nearly so: its Kane energy 2|p|²/m is under 0.01 eV. The first transition at that point whose mean Kane energy is 1 eV or more lies 1.79 eV higher.", "The polarisations' onsets lie close together: their spread, from where one reaches 1 per μm to where all do, is 0.04 eV.", "Up to 8 eV, the mean ε₂, smoothed, has peaks of 1.1 at 1.1 eV, 14 at 4.2 eV and 14 at 5.4 eV.", "Light of 589 nm lies above the direct gap, so the index there is the real part of a complex one, which we haven't tested and which can change fast with the wavelength. The mean index doesn't rise from 656 nm to 486, where it is 3.93 and 3.90, so it has no Abbe number.", "Sunlight (AM1.5G) offers 62.3 mA/cm² above the band gap of 0.60 eV, of which a film 500 nm thick on a mirror, with no reflection at its front, absorbs 47.9. With only the radiative loss of a perfect absorber with that gap, a film's efficiency would be 14.3%. That is as uncertain as the absorption near the edge.", "The shift exceeds the gap that it corrects, so the strength of the absorption near the edge is uncertain. r²SCAN misplaces the f levels of La, so the transitions from or to them are unreliable.", "The onsets share the error of HSE06's gap. In our tests on 27 semiconductors to which it gave under 1 eV, HSE06 missed the measured gap by 0.2 eV on average.", "The remaining notes are on the crystal's structure and ground state.", "In r²SCAN, a gap as narrow as this crystal's is often half the real one, or less."]}, "run_times": {"this_property": ["HSE06 single point with band energies (24 atoms, 36 k-points, bands at 1 k-point): 7.4 min on 32 vCPUs (Intel Xeon).", "r²SCAN single point with independent-particle optics, 2 runs (24 atoms, 72 k-points): 44 s (1 k-point for the optics, 78 empty bands) and 5.5 min (147 empty bands) on 16 vCPUs.", "Together these used 5.6 vCPU-hours."]}}